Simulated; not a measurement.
{"formula": "ScMn2Al10", "space_group": "Cmcm", "property": "Bader charges", "method": {"name": "r²SCAN, with Bader's analysis of an all-electron density by linearised augmented plane waves (LAPW), on the structure that was relaxed by PAW", "program": "The DFT code, after a first analysis in the DFT code", "known_error": "LAPW is used since a transition metal here has several Al neighbours, and the boundary between them is sensitive to the density near Al. We give no figure for LAPW's own error, and these values are for one functional, one volume and one k-mesh, and for its default basis. The DFT code warns that the density near some atoms is so flat that even a small error or strain could create a maximum there, and change an atom's charge by over 1 e."}, "notes": ["Sites are numbered by element in the order of the structure's list, and are given only where an element's atoms differ by 0.05 e or more.", "A Bader charge is not an oxidation state: in a salt it's usually smaller, and in an alloy it also counts how the atoms share the space.", "Our own script averages the atoms' charges, and gives any maximum of the density on a bond between two like atoms of a non-metal or metalloid to those atoms.", "Electrons between the atoms, as in an electride, count as an atom's unless the density has a maximum there.", "The remaining notes are on the crystal's structure and ground state.", "r²SCAN can give a metal moments that are too large, or that the real one lacks, and can choose the wrong order."], "structure": {"cell": {"a": 8.936, "b": 10.173, "c": 8.955}, "sites": [["Sc", "4c", 0, 0.1335, 0.25], ["Mn", "8d", 0.25, 0.25, 0], ["Al", "8e", 0.2291, 0, 0], ["Al", "8f", 0, 0.148, 0.5956], ["Al", "8f", 0, 0.373, 0.0407], ["Al", "8g", 0.1547, 0.6295, 0.25], ["Al", "8g", 0.2252, 0.3628, 0.25]], "relaxed_in": "r²SCAN", "starting_structure": "a calculated one from the Alexandria database"}, "values": {"mean_charges_e": {"Sc": 1.51, "Mn": -2.85, "Al": 0.42}, "charges_of_unlike_sites_e": {"Al1": 0.65, "Al2": 0.28, "Al3": 0.39, "Al4": 0.32, "Al5": 0.47}, "mean_basin_volumes_Å3": {"Sc": 12.4, "Mn": 24.8, "Al": 14.2}}, "ground_state": {"method": "r²SCAN", "program": "dft", "energy_above_hull_meV_per_atom": 34, "magnetic_order": "antiferromagnetic"}, "notes_on_the_results": {"notes": ["No other run in this record confirms LAPW's figures.", "The LAPW run was spin-polarised, and its cell of 52 atoms ended with an absolute magnetisation of 24.82 μB, for the first analysis's 24.67."]}, "run_times": {"this_property": ["r²SCAN single point with Bader charges (52 atoms, 120 k-points, spin-polarised): 6.2 min on 16 vCPUs (AMD EPYC).", "r²SCAN all-electron LAPW single point with Bader charges (52 atoms, 120 k-points, spin-polarised): 12 min on 16 vCPUs (Intel Xeon).", "Together these used 4.8 vCPU-hours."]}}